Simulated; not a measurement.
{"property": "formation energy and charge levels of a defect in a 2D semiconductor or insulator", "host": "monolayer WTe₂ (2H)", "formula": "WTe2", "defect": "the atoms of NH on a site of Te", "symbol": "NH_Te", "series": ["Groups on a site of Te, in monolayer WTe₂, with what is put in changing", "Monolayers with NH on the site of an anion, with the host changing"], "method": "Plane-wave PAW DFT in our DFT code, on a free-standing monolayer that repeats only in its plane, with no symmetry and no vibrations. r²SCAN+rVV10 made 76 rough relaxations in a cell of 36 sites at one k-point, from different sites, remade bonds, random moves and net spins, and from the lowest neutral shapes among 120 relaxations in a learned potential. The search had no starts from the learned potential PET-MAD. In 3,051 other cases its starts gave a neutral form over 0.1 eV (4% of a typical gap) below the other first starts' in 1.0%, and such a form of another defect in 2.4%. That test covered only neutral states. r²SCAN+rVV10 relaxed the lowest few at each charge in the main cell of 108 sites at Γ, and HSE06, which has no dispersion here, relaxed the lowest few of those, and each charge's shape at the next. r²SCAN+rVV10 also tried HSE06's lowest. rev-vdW-DF2 relaxed only r²SCAN+rVV10's lowest, or failing that HSE06's. Each of these three functionals has its own lattice, which is held. Forces were brought under 0.025 eV/Å. The charges from −2 to +2 were tried. The screened hybrid is a single point on HSE06's structure. It is r²SCAN with a share of exact exchange that follows the sheet's calculated screening, from 5% at short range to 100% at long range. Spin–orbit coupling is only in the values that name it, which are single points with any moment along the normal. Each listed charge's lowest state in the main cell was tested by our DFT code's search for lower electronic states. A charged cell is corrected to a lone defect by our own form of the dielectric-slab correction (after Komsa and others, Phys. Rev. X 4, 031044), with r²SCAN+rVV10's static polarisabilities and the far atoms' potentials.", "lab_check_and_known_error": "This kind missed its lab check for levels, sites and ionisation energies, and passed it for the type of doping. The levels were measured by tunnelling in Mo and W dichalcogenides on substrates, while these sheets are free, and are themselves uncertain by 0.1 to 0.35 eV. With spin–orbit shifts added, HSE06's one-electron levels missed 21 measured depths by 0.30 eV on average (14% of the gap, against a mark of 10%), mostly by being shallower, and ordered 87% of clearly different pairs rightly. Its charge transition levels missed 12 by 0.29 eV (15%), the screened hybrid's by 0.27 (14%), and both ordered only 55% rightly. HSE06 had the measured type of doping in 24 of 26 cases, and the site, shape or spin in 10 of 14, some of them measured on thicker crystals, and two hosts' ionisation energies missed by 3% on average. Before doubtful measurements were set aside those were 25 of 29, 10 of 15 and, for three hosts, 6%. No formation energy was checked against a measurement. In r²SCAN+rVV10, and mostly in Mo and W dichalcogenides, a cell about twice as large moved formation energies and levels by 0.02 eV on average (under 1% of the mean energy or gap), though a shallow carrier's can move by 0.2. In that functional VASP repeated 49 formation energies to 0.02 eV on average (0.7% of their mean size), and 99 levels to under 0.01 eV (0.3% of the gap). In 59 cases from across this kind, a search with three times the starts found an HSE06 state that was over 0.1 eV lower (4% of a typical gap) at 10 of 195 charges, by up to 0.85 eV, though at none in a Mo or W dichalcogenide.", "definitions": "A defect counts as named while its guests stay near their sites and no other atom leaves its own by most of a bond. Other defects of the same atoms, such as swaps, weren't searched in full. Charge transition levels are thermodynamic, between the lowest shapes and spins found at each charge, and include the weakly screened energy of charging a sheet in vacuum. Of the band gaps, only the screened hybrid's and G₀W₀'s have that energy too, so a level just beyond another method's edge (a negative depth) can be inside a free sheet's gap. The screened hybrid's depths can be a few tenths of an eV too large, as its gap is mostly wider than G₀W₀'s and lacks spin–orbit coupling. A substrate or a dielectric would narrow the gap, and make donors and acceptors shallower. A carrier spreads over the cell if its mean weight on the outer half of the atoms is over 60% of that on all. A charge that is only such a carrier isn't counted, and a method that doesn't hold a charge has no value for its levels. A defect that is positive at mid-gap acts as a donor, and one that is negative as an acceptor, while a neutral one may still be a deep trap. There two charges are given where a level lies within 0.1 eV, and a neutral defect's spread carrier counts as given up. The screening length is 2π times the in-plane polarisability. One-electron levels are Kohn–Sham eigenvalues above that method's valence band, aligned by the far atoms with no charge correction. They're among the ten bands on either side of the last filled one, less those that spread over the cell. Without spin or spin–orbit coupling each holds two electrons. HSE06's solid reservoirs have r²SCAN+rVV10's cells, which are scaled to its own minimum unless they hold layers, chains or molecules. In a limit that is rich in one of the host's elements, the monolayer sets the other's, and no further compound is considered. A method in which the monolayer is unstable against its elements has no such limits. Heights count from the bent sheet, and nearest atoms are in Å from the defect's middle, with z along the normal. Moments are Hirshfeld's. A small v is a vacancy.", "notes": ["This semiconducting 2H form of WTe₂ is metastable. In r²SCAN+rVV10 the 1T′ monolayer is 0.12 eV lower for each formula unit.", "At the charge +2, r²SCAN+rVV10 didn't hold a further hole at the defect.", "At the charge +1, r²SCAN+rVV10 didn't hold a further hole at the defect.", "At the charge -1, HSE06 didn't hold a further electron at the defect.", "In HSE06 the level to the charge -2 lies well inside the conduction band, and isn't listed."], "host_values": {"lattice_constants_Å": {"HSE06": [3.52], "r²SCAN+rVV10": [3.538], "rev-vdW-DF2": [3.541]}, "bonds_in_HSE06_Å": {"W–Te": [2.71]}, "band_gap_eV": {"HSE06": 1.53, "screened hybrid": 1.9, "r²SCAN+rVV10": 1.18, "rev-vdW-DF2": 1.1, "r²SCAN+rVV10 with spin–orbit coupling": 0.86, "G₀W₀ from r²SCAN, on HSE06's structure": 1.71}, "valence_band_from_the_vacuum_eV": {"HSE06": -5.0, "screened hybrid": -5.2, "r²SCAN+rVV10": -4.88, "rev-vdW-DF2": -4.9, "r²SCAN+rVV10 with spin–orbit coupling": -4.59}, "static_screening_length_in_r²SCAN+rVV10_Å": 61.4, "carriers_trapped_by_the_perfect_sheet": {"about": "In the same cells and methods, the sheet with no defect was searched for a pair of holes or of electrons that traps itself, from joined atoms and broken bonds, and in HSE06 for a single carrier, from a few distortions. A positive depth means that they are lower trapped than in the band, and a negative one that the state is metastable. No barrier to trapping was calculated, and none of this was checked against a measurement.", "states": [{"carriers": "an electron", "structure_in_HSE06": "No bond is made or broken. The largest moment is 0.49 μB, on W.", "transition": "(0/-1)", "below_the_conduction_band_eV": {"HSE06": -0.28, "screened hybrid": -0.08}}]}, "formation_energy_eV_per_formula_unit": {"HSE06": -0.39, "r²SCAN+rVV10": 0.01, "rev-vdW-DF2": 0.06}}, "formation_energy_when_neutral_eV": {"from N₂ gas, H₂ gas and solid Te (P3_121)": {"HSE06": -0.33, "r²SCAN+rVV10": -0.65, "rev-vdW-DF2": -0.64}, "on the two limits": "They are lower bounds, since a guest's own compounds with the host's elements may form first, which can raise them by several eV.", "W-rich, with N from N₂ gas and H from H₂ gas": {"HSE06": -0.52}, "Te-rich, with N from N₂ gas and H from H₂ gas": {"HSE06": -0.33}}, "charge_with_the_Fermi_level_at_mid_gap": {"HSE06": "0", "screened hybrid": "0", "r²SCAN+rVV10": "0", "rev-vdW-DF2": "0"}, "charges_stable_within_the_gap": {"HSE06": [0], "screened hybrid": [0]}, "charge_transition_levels": [], "agreement_of_the_methods": "HSE06, r²SCAN+rVV10 and rev-vdW-DF2 agree on the sign of the formation energy from the elements, and span 0.32 eV, or 49% of the largest. HSE06, screened hybrid, r²SCAN+rVV10 and rev-vdW-DF2 agree on its charge at mid-gap.", "states": [{"charge": 0, "method": "HSE06", "net_spin_μB": 0, "structure": "One N lies 0.85 Å inwards from a site of Te, with 1 H at 1.01 Å and 3 W at 2.10 Å. One H lies 0.16 Å outwards from a site of Te, with 1 N at 1.01 Å.", "Bader_charges_e": ["N -1.40", "H +0.40"], "one_electron_levels_in_the_gap_eV": {"HSE06": [], "r²SCAN+rVV10 with spin–orbit coupling": []}, "nearest_atoms": ["N 0.00 0.00 0.86", "H 0.00 0.00 1.87", "W 0.00 -1.85 -0.14", "W -1.60 0.93 -0.14", "W 1.60 0.93 -0.14", "Te 0.00 0.00 -2.13", "Te 1.70 -2.95 1.71", "Te -1.69 -2.95 1.71", "Te -1.71 2.94 1.71", "Te 3.40 0.01 1.71", "Te 1.71 2.94 1.71", "Te -3.40 0.01 1.71", "W -3.52 -2.03 -0.07", "W 3.52 -2.03 -0.07", "W 0.00 4.06 -0.07"]}], "lowest_neutral_shapes_of_the_search": [{"method": "r²SCAN+rVV10, roughly, in the small cell", "above_the_lowest_eV": 0.0, "net_spin_μB": 0, "structure": "One N lies 0.83 Å inwards from a site of Te, with 1 H at 1.02 Å and 3 W at 2.11 Å. One H lies 0.18 Å outwards from a site of Te, with 1 N at 1.02 Å."}, {"method": "r²SCAN+rVV10, roughly, in the small cell", "above_the_lowest_eV": 1.09, "net_spin_μB": 0, "structure": "One N lies 0.91 Å inwards from a site of Te, with 3 W at 2.01 Å. One H lies 0.14 Å from the sheet's middle plane, in a hollow, with 3 W at 1.93, 1.96 and 2.01 Å. Of the host's atoms, these have drawn together: W–W from 3.54 to 3.09 Å, W–W from 3.54 to 3.10 Å and W–W from 3.54 to 3.12 Å."}, {"method": "r²SCAN+rVV10, roughly, in the small cell", "above_the_lowest_eV": 1.79, "net_spin_μB": 0, "structure": "One N lies 0.93 Å inwards and 0.10 Å sideways from a site of Te, with 3 W at 1.96 (×2) and 2.11 Å. One H lies 1.73 Å from the sheet's middle plane, leaning from its nearest atom, with 1 W at 1.73 Å. Of the host's atoms, these have drawn together: W–W from 3.54 to 3.10 Å and W–W from 3.54 to 3.15 Å (×2)."}], "run_times": ["r²SCAN+rVV10 single point in our DFT code (36 atoms): 15 s on 4 vCPUs (AMD EPYC).", "r²SCAN+rVV10 rough relaxations of the search, up to eight in turn, in our DFT code, 15 runs (37 atoms): 48 to 1,116 s each on 4 vCPUs (AMD EPYC 9755).", "relaxations with a learned potential, and not DFT (37 atoms): 6 s on one shared H100.", "r²SCAN+rVV10 single point in our DFT code, 4 runs (108 to 109 atoms): 69 to 170 s each on 16 vCPUs (AMD EPYC, AMD EPYC 9755).", "r²SCAN+rVV10 relaxation in our DFT code, 9 runs (109 atoms): 243 to 1,192 s each on 16 vCPUs (AMD EPYC 9755).", "HSE06 single point in our DFT code (108 atoms): 20 s on one H200.", "HSE06 relaxation in our DFT code, 4 runs (109 atoms): 17 to 115 s each on one H100.", "HSE06 search for a lower electronic state in our DFT code, 2 runs (109 atoms): 83 to 109 s each on one H100.", "r²SCAN+rVV10 search for a lower electronic state in our DFT code (109 atoms): 1,403 s on 16 vCPUs (AMD EPYC 9755).", "screened hybrid single point in our DFT code (108 atoms): 39 s on one H200.", "screened hybrid single point with a search for a lower electronic state in our DFT code, 2 runs (109 atoms): 72 to 75 s each on one H100.", "rev-vdW-DF2 single point in our DFT code (108 atoms): 44 s on 16 vCPUs (AMD EPYC).", "rev-vdW-DF2 relaxation with a search for a lower electronic state in our DFT code, 2 runs (109 atoms): 256 to 288 s each on 16 vCPUs (AMD EPYC 9755).", "r²SCAN+rVV10 spin–orbit single point in our DFT code (108 atoms): 17 s on one H200.", "r²SCAN+rVV10 spin–orbit single point with a search for a lower electronic state in our DFT code, 2 runs (109 atoms): 29 to 32 s each on one H100.", "r²SCAN+rVV10 search for a lower electronic state in our DFT code, in which at least one calculation stopped for want of memory (109 atoms): 607 s on 16 vCPUs (AMD EPYC 9755).", "r²SCAN+rVV10 search for a lower electronic state in our DFT code (109 atoms): 30 s on one H100."]}